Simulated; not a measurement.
{"film": "amorphous In–Sn–Zn oxide (In:Sn:Zn = 4:1:1)", "defect": "one added H", "series": "Added H atoms in amorphous In–Sn–Zn oxide (In:Sn:Zn = 4:1:1), from site to site", "method": "Plane-wave PAW DFT in our DFT code, at the one k-point (¼, ¼, ¼) and at the film's own fixed lattice. r²SCAN found the structures, with the middle of a smooth cutoff at 330 eV in the searches and then at 540 eV. HSE06, DD-PBE0 and HISS are single points at those structures, at 510 eV. DD-PBE0 has 1/ε∞ = 0.248 of exact exchange, by the film's calculated ε∞, and HISS is a double range-separated hybrid. An even number of electrons was relaxed without spin, and then tested for a lower magnetic state in r²SCAN, but in the hybrids only at saddles with a narrow gap. \"HSE06, relaxed\" is no single point, but has each structure converged again in HSE06. At each charge DFT relaxed starting structures about the site, and for a full shell that stayed there a learned potential proposed more. The lowest form at the site was taken, which needn't be the lowest in the cell. Where hops were searched, it then settled, step by step, into any lower minimum that it reaches with its electrons kept, either over less than 0.2 eV or, if that minimum is no hop away, by a way no higher than its lowest hop. Values are for the settled form unless they say otherwise. H was searched throughout one sphere, of radius 3.5 Å about an O, so its forms lie at different places. At +1 it's a hydroxyl. At −1 it was searched as H⁻ on metal, and separately as a hydroxyl beside two electrons that metals trap within 4.2 Å of the H, and a level takes the lower of those in each method unless it says otherwise. That second search mostly began by drawing two metals together as the O between them made way, or by making room for a lone pair on any Sn, Sb or Ge. It had no learned potential, hops or settling, so how fast its form arises is unknown, and charge 0 wasn't started from it. A hop moves an O or H by over 1.5 Å to another site, or changes what an H is bonded to. It keeps any trapped electrons at every minimum and saddle on its way, and in r²SCAN has a barrier back of at least 0.15 eV. Its barrier is r²SCAN's highest saddle over the start, with no zero-point energy or correction for images. Where it has several, those within 0.1 eV of that one were tested too, and some lower ones, as where its prefactor is large. Its rate adds the waiting time over any of them that lengthens the wait by a quarter or more in some method. An untested one may still be the slowest. A rate is along that one way, and counts no time in any minimum but the start. A hop's end may fall further. A single hop may be undone, so these aren't the activation energies of diffusion. Climbing-image nudged elastic bands (NEBs) ran towards the likeliest neighbouring minima. A saddle was sought at each hump, and any that converged was relaxed down both sides, until saddles, or NEBs with no hump, joined the two ends, or a few rounds had run. The lowest hops found are given, with each sort of end in turn. Rates are from harmonic transition-state theory with quantum modes and no thermal expansion, times Skodje and Truhlar's tunnelling factor for a parabolic barrier. A prefactor is one saddle's rate divided by exp(−barrier/kT), so it includes the zero-point energy, which the barrier leaves out. Every method's rate has r²SCAN's prefactor, in which any other mode within 15 cm⁻¹ of zero counts as 15. The modes are the whole cell's, at the lower cutoff. Structures and charges are r²SCAN's. A metal counts as bonded to O and to H within 2.65 and 2.45 Å for In, 2.6 and 2.35 Å for Sn and 2.5 and 2.25 Å for Zn. A bond to O is broken or made if it passes that by 0.15 Å on both sides. Coordinates are in Å from the O, the vacant site, the H or the middle of two H.", "film's_making": "The film is modelled by 6 cubic and periodic cells of 150 atoms, with no surface and no hydrogen of their own. They're fully oxidised (In at +3, Sn at +4, Zn at +2), so no cation dopes them, and they have no carriers. A learned potential cooled each from a melt, at 30 K/ps from 1,900 to 700 K, at no pressure. Its cations began mixed at random, and cells so small can't show whether they would separate. r²SCAN relaxed the cells to zero pressure, though a cube keeps a shear stress, mostly of 1 to 2 GPa, and aged them: it put a vacancy (neutral, and +2) or a proton at each O, or a hydride beside each metal atom, relaxed, undid that and relaxed again, and kept forms that were over 0.04 eV lower with no O–O or metal–metal bond. A wider search can still find lower ones. A sputtered or ALD film isn't made so, and its structure may differ.", "known_errors": "A random sample of defects was repeated, across some tens of amorphous oxides of In or Sn with various other cations. At the same structures, 55 r²SCAN barriers differed in VASP by 0.04 eV (root mean square; 5% of their mean). Against the RPA at the same structures, 227 barriers differed by 14% of their mean in r²SCAN, 8% in HSE06, 7% in DD-PBE0 and 18% in HISS (root mean squares). On average r²SCAN's were 7% lower, and HISS's 7% higher. The following tests are of the same methods in amorphous In–Ga–Zn oxides, and not in this film. At 34 sites r²SCAN's search was repeated with twice the effort and another seed. Of their 50 lowest barriers, 37 stayed within 0.05 eV. The rest moved by a median of 24%, and three several-fold, mostly as the defect began in another form. At the full cutoff and with opposite finite differences, 12 hops' r²SCAN prefactors moved by 0.08 of a decade (root mean square; 20%), but the harmonic approximation itself wasn't tested. Converged again in cells eight times as large, in r²SCAN at the lower cutoff, 61 barriers moved by 0.10 eV (root mean square; 12% of their mean), and most where the defect rearranges the film widely. Nine more had saddles whose filled level lay over r²SCAN's conduction edge or within 0.3 eV of it, and at least four of those ionised. Even with their electrons kept at the defect, the nine fell by 25% on average (17% in HSE06 at those structures), and two by over 75%. ", "lab_check": "Nothing that this method gives for defects in this film has been checked against measurements. Against six measured amorphous oxides with Sn or Mg, HSE06's gaps were on average 31% too narrow, and HISS's and DD-PBE0's 12 and 15% off (root mean squares). What follows is of the same method in oxides of In, Ga and Zn alone. We found no measurement of single hops in a film, or of H⁻'s, so only H⁺'s long-range diffusion was tested. For H⁺ in crystalline In₂O₃, HSE06's diffusivity at 450 °C was 6 times the measured one, within our bar of 30 times, but its activation energy was 44% (0.21 eV) too high, which misses our bar of 25%. In amorphous InGaZnO₄, HSE06's diffusivity (a geometric mean of eight cells) was off from four measured ones by a factor of 12 (from the logarithms' root mean square), within the bar of 30, being about 12 times too low at 100 °C and 19 times too high at 400. Its activation energy was 54% (0.44 eV) over the slope through those four, which misses the bar of 25%, and the other methods' were 46 to 68% over. The search was widened after the first comparison, in which HSE06 had a factor of 14 and 61%. The four are from one study, by way of a later paper's figure, of films rich in H whose ratio we took to be 1:1:1, and don't lie on one line: deuterium's slope up to 200 °C is 0.89 eV, and H's from 300 °C is 1.29. In crystalline ZnO, where we set no bar as measured slopes disagree, HSE06's diffusivity at 300 °C was about 85 times two measured ones, which traps may lower. Models of films' anneals and transistors' drift that were built on like calculations have missed their tests against measurements.", "cell": {"atoms": "In40 Sn10 Zn10 O90", "side_Å": 12.47, "film's_density_g/cm³": 6.72}, "site": "cell 6, site 71, an O that was chosen at random, apart from its cell's others", "charges": [{"charge": "+1", "start": {"hydrogen_is": "a hydroxyl", "hydrogen": [{"nearest_O_Å": 0.972, "next_O_Å": 2.05, "between_those_O_Å": 2.89, "nearest_O's_metals": "In at 2.23 Å (6 O), In at 2.25 Å (6 O), In at 2.29 Å (7 O)", "Bader_charge_e": 0.59}]}, "search": "20 relaxations at neighbouring places, 42 NEBs and 46 saddles", "hops": [{"hop": "the proton moves to another O", "saddles_on_the_way": 2, "H_moves_Å": [2.69], "film's_change": {"furthest_move": "In by 0.67 Å", "move_over_0.5_Å": "1 In", "bonds_broken": "2 In–O", "bonds_made": "1 In–O and 1 Zn–O"}, "saddle": {"its_unstable_mode_moves_most": "H", "hydrogen": [{"nearest_O_Å": 1.208, "next_O_Å": 1.22, "between_those_O_Å": 2.41, "nearest_O's_metals": "Zn at 1.98 Å (5 O), In at 2.10 Å (5 O), In at 2.17 Å (6 O)", "Bader_charge_e": 0.6}], "atoms_within_3.5_Å_of_the_moving_H_xyz": "H 0.00 0.00 0.00; O 1.02 -0.37 -0.53; O -0.90 0.33 0.75; Zn 1.73 0.08 1.25; O -1.22 -1.16 -1.68; In 1.21 1.53 -1.56; O 1.33 2.08 0.53; Sn -2.37 -0.90 0.03; In 0.43 -2.37 -0.79; Sn -0.46 2.14 1.63; O -0.96 -2.43 0.85; O -0.91 1.84 -1.99; Zn -0.51 -1.71 2.67; O 0.81 1.08 2.96; O 1.48 -1.59 2.52", "imaginary_wavenumber_cm⁻¹": 623}, "end": {"hydrogen_is": "a hydroxyl", "hydrogen": [{"nearest_O_Å": 1.015, "next_O_Å": 1.49, "between_those_O_Å": 2.49, "nearest_O's_metals": "Zn at 2.03 Å (5 O), In at 2.24 Å (5 O), In at 2.43 Å (6 O)", "Bader_charge_e": 0.62}]}, "end_over_the_start_eV": {"r²SCAN": 0.16, "HSE06": 0.13, "DD-PBE0": 0.13, "HISS": 0.16, "HSE06, relaxed": 0.13}, "barrier_eV": {"r²SCAN": 0.51, "HSE06": 0.54, "DD-PBE0": 0.54, "HISS": 0.6, "HSE06, relaxed": 0.54}, "barrier's_range_across_methods": {"eV": 0.09, "percent_of_their_mean": 17}, "zero-point_change_eV": -0.11, "other_saddles_that_slow_it": [{"over_r²SCAN's_highest_eV": {"r²SCAN": -0.11, "HSE06": -0.1, "DD-PBE0": -0.1, "HISS": -0.07}, "imaginary_wavenumber_cm⁻¹": 961, "zero-point_change_eV": -0.13, "prefactor_THz": {"100 °C": 180.0, "250 °C": 66.0, "400 °C": 38.0}}], "rates": {"100 °C": {"prefactor_THz": 150.0, "log10_of_the_rate_per_second": {"r²SCAN": 7.3, "HSE06": 6.9, "DD-PBE0": 6.8, "HISS": 6.0, "HSE06, relaxed": 6.9}, "range_in_decades": 1.3, "H's_rate_over_D's": 3.2}, "250 °C": {"prefactor_THz": 62.0, "log10_of_the_rate_per_second": {"r²SCAN": 8.9, "HSE06": 8.6, "DD-PBE0": 8.5, "HISS": 7.9, "HSE06, relaxed": 8.6}, "range_in_decades": 1.0, "H's_rate_over_D's": 2.4}, "400 °C": {"prefactor_THz": 37.0, "log10_of_the_rate_per_second": {"r²SCAN": 9.7, "HSE06": 9.5, "DD-PBE0": 9.4, "HISS": 9.0, "HSE06, relaxed": 9.5}, "range_in_decades": 0.8, "H's_rate_over_D's": 2.1}}, "notes": ["Its rates, and H's over D's (in r²SCAN), count the other saddle given too, while the barrier and the prefactor beside them are those of r²SCAN's highest alone. A height over it is from single points at both saddles, as the search left them, with spin tested only at a narrow gap. Relaxed HSE06 takes HSE06's."]}, {"hop": "the proton moves to another O", "saddles_on_the_way": 2, "at_the_highest": "H turns on its O", "H_moves_Å": [2.51], "film's_change": {"furthest_move": "In by 0.63 Å", "move_over_0.5_Å": "1 In", "bonds_broken": "2 In–O", "bonds_made": "1 Zn–O"}, "saddle": {"its_unstable_mode_moves_most": "H", "hydrogen": [{"nearest_O_Å": 0.974, "next_O_Å": 2.21, "between_those_O_Å": 3.13, "nearest_O's_metals": "In at 2.21 Å (6 O), In at 2.33 Å (7 O), In at 2.47 Å (6 O)", "Bader_charge_e": 0.57}], "atoms_within_3.5_Å_of_the_moving_H_xyz": "H 0.00 0.00 0.00; O 0.87 -0.29 0.32; O -2.07 0.75 0.13; Zn -0.99 0.64 1.87; O 0.36 1.36 -1.72; In 0.85 -2.01 -1.07; In 1.44 1.97 0.31; O -1.22 -1.41 -1.79; O -1.48 -1.38 1.68; O -0.43 2.79 0.67; In -2.73 -1.20 -0.19; In -1.53 2.36 -1.12; O 0.67 1.22 2.72; Sn -0.52 0.04 -3.21; O 0.73 -3.18 0.80; In 3.26 -0.58 0.89; O 1.19 -1.05 -3.07; O 2.95 -1.53 -1.02", "imaginary_wavenumber_cm⁻¹": 185}, "end": {"hydrogen_is": "a hydroxyl", "hydrogen": [{"nearest_O_Å": 1.021, "next_O_Å": 1.55, "between_those_O_Å": 2.57, "nearest_O's_metals": "Sn at 2.18 Å (6 O), Sn at 2.24 Å (6 O), In at 2.25 Å (6 O)", "Bader_charge_e": 0.62}]}, "end_over_the_start_eV": {"r²SCAN": 0.4, "HSE06": 0.41, "DD-PBE0": 0.42, "HISS": 0.49, "HSE06, relaxed": 0.41}, "barrier_eV": {"r²SCAN": 0.62, "HSE06": 0.63, "DD-PBE0": 0.63, "HISS": 0.66, "HSE06, relaxed": 0.63}, "barrier's_range_across_methods": {"eV": 0.05, "percent_of_their_mean": 8}, "zero-point_change_eV": -0.04, "rates": {"100 °C": {"prefactor_THz": 27.0, "log10_of_the_rate_per_second": {"r²SCAN": 5.1, "HSE06": 4.9, "DD-PBE0": 4.9, "HISS": 4.5, "HSE06, relaxed": 4.9}, "range_in_decades": 0.6, "H's_rate_over_D's": 1.2}, "250 °C": {"prefactor_THz": 24.0, "log10_of_the_rate_per_second": {"r²SCAN": 7.4, "HSE06": 7.3, "DD-PBE0": 7.3, "HISS": 7.0, "HSE06, relaxed": 7.3}, "range_in_decades": 0.5, "H's_rate_over_D's": 1.2}, "400 °C": {"prefactor_THz": 23.0, "log10_of_the_rate_per_second": {"r²SCAN": 8.7, "HSE06": 8.6, "DD-PBE0": 8.6, "HISS": 8.4, "HSE06, relaxed": 8.6}, "range_in_decades": 0.4, "H's_rate_over_D's": 1.2}}}, {"hop": "the proton moves to another O", "saddles_on_the_way": 3, "H_moves_Å": [3.08], "film's_change": {"furthest_move": "Zn by 2.00 Å", "move_over_0.5_Å": "2 Zn, 1 In and 4 O", "bonds_broken": "5 In–O and 4 Zn–O", "bonds_made": "2 In–O and 4 Zn–O"}, "saddle": {"its_unstable_mode_moves_most": "H", "hydrogen": [{"nearest_O_Å": 1.187, "next_O_Å": 1.33, "between_those_O_Å": 2.41, "nearest_O's_metals": "In at 2.15 Å (5 O), In at 2.33 Å (6 O), In at 2.35 Å (6 O)", "Bader_charge_e": 0.6}], "atoms_within_3.5_Å_of_the_moving_H_xyz": "H 0.00 0.00 0.00; O 1.00 0.64 0.11; O -0.72 -1.02 0.47; In 1.36 -1.46 1.06; O -1.43 0.46 -1.74; In 0.15 1.51 1.89; O 1.16 -2.34 -0.94; In 1.27 -0.84 -2.35; Zn -2.34 -0.40 1.59; O -1.99 1.92 0.91; In -1.03 -2.63 -0.89; O -1.03 0.25 2.98; O 1.18 1.17 -2.77; In 1.99 2.32 -1.20; O -0.07 3.18 -1.22", "imaginary_wavenumber_cm⁻¹": 1187}, "end": {"hydrogen_is": "a hydroxyl", "hydrogen": [{"nearest_O_Å": 0.986, "next_O_Å": 2.05, "between_those_O_Å": 3.03, "nearest_O's_metals": "In at 2.20 Å (5 O), In at 2.34 Å (6 O), In at 2.44 Å (6 O)", "Bader_charge_e": 0.6}]}, "end_over_the_start_eV": {"r²SCAN": 0.6, "HSE06": 0.56, "DD-PBE0": 0.56, "HISS": 0.54, "HSE06, relaxed": 0.54}, "barrier_eV": {"r²SCAN": 1.0, "HSE06": 0.98, "DD-PBE0": 0.98, "HISS": 1.03, "HSE06, relaxed": 0.97}, "barrier's_range_across_methods": {"eV": 0.07, "percent_of_their_mean": 7}, "zero-point_change_eV": -0.12, "rates": {"100 °C": {"prefactor_THz": 4100.0, "log10_of_the_rate_per_second": {"r²SCAN": 2.1, "HSE06": 2.4, "DD-PBE0": 2.3, "HISS": 1.7, "HSE06, relaxed": 2.6}, "range_in_decades": 0.9, "H's_rate_over_D's": 6.0}, "250 °C": {"prefactor_THz": 950.0, "log10_of_the_rate_per_second": {"r²SCAN": 5.3, "HSE06": 5.6, "DD-PBE0": 5.5, "HISS": 5.0, "HSE06, relaxed": 5.7}, "range_in_decades": 0.6, "H's_rate_over_D's": 3.3}, "400 °C": {"prefactor_THz": 480.0, "log10_of_the_rate_per_second": {"r²SCAN": 7.2, "HSE06": 7.4, "DD-PBE0": 7.3, "HISS": 7.0, "HSE06, relaxed": 7.4}, "range_in_decades": 0.5, "H's_rate_over_D's": 2.6}}}]}, {"charge": "−1", "start": {"hydrogen_is": "H on metal", "hydrogen": [{"nearest_O_Å": 2.268, "its_metals": "In at 1.78 Å (4 O), In at 1.80 Å (4 O)", "Bader_charge_e": -0.4}]}, "search": "43 relaxations at neighbouring places, 14 NEBs and 17 saddles", "ionising": "It can give electrons to the conduction band, as it becomes a hydroxyl. In r²SCAN the lowest such way found has its top 0.56 eV over the start. That is only an upper bound, and has no rate, since the band lies well over its true edge at this k-point. That way is lower than any hop that was found at this charge, so in r²SCAN it would probably ionise first.", "hops": [{"hop": "H moves among the metals", "saddles_on_the_way": 1, "H_moves_Å": [4.42], "film's_change": {"furthest_move": "O by 0.92 Å", "move_over_0.5_Å": "2 O", "bonds_broken": "1 In–O, 1 Sn–O and 1 Zn–O", "bonds_made": "1 In–O"}, "saddle": {"its_unstable_mode_moves_most": "H", "hydrogen": [{"nearest_O_Å": 2.335, "its_metals": "In at 1.98 Å (6 O), In at 2.18 Å (6 O), In at 2.24 Å (5 O)", "Bader_charge_e": -0.46}], "atoms_within_3.5_Å_of_the_moving_H_xyz": "H 0.00 0.00 0.00; In -1.47 1.33 -0.07; In 1.86 0.83 -0.78; In 0.82 -2.08 0.13; O 2.02 -0.55 1.04; O -0.16 1.32 -1.92; O -2.18 -0.72 -0.49; O -0.26 1.28 1.97; O 1.33 -1.08 -1.65; In -0.76 -0.87 -2.38; O -0.31 -1.85 1.93; Sn 0.84 -0.29 2.71; In -2.43 -1.72 1.36; O 2.22 2.41 0.64; O -0.89 3.33 0.19", "imaginary_wavenumber_cm⁻¹": 141}, "end": {"hydrogen_is": "H on metal", "hydrogen": [{"nearest_O_Å": 2.296, "its_metals": "In at 1.74 Å (5 O), In at 1.92 Å (6 O)", "Bader_charge_e": -0.4}]}, "end_over_the_start_eV": {"r²SCAN": 0.47, "HSE06": 0.46, "DD-PBE0": 0.45, "HISS": 0.42, "HSE06, relaxed": 0.46}, "barrier_eV": {"r²SCAN": 0.86, "HSE06": 0.9, "DD-PBE0": 0.89, "HISS": 1.02, "HSE06, relaxed": 0.9}, "barrier's_range_across_methods": {"eV": 0.16, "percent_of_their_mean": 18}, "zero-point_change_eV": -0.07, "rates": {"100 °C": {"prefactor_THz": 79.0, "log10_of_the_rate_per_second": {"r²SCAN": 2.3, "HSE06": 1.8, "DD-PBE0": 1.8, "HISS": 0.1, "HSE06, relaxed": 1.8}, "range_in_decades": 2.2, "H's_rate_over_D's": 1.5}, "250 °C": {"prefactor_THz": 54.0, "log10_of_the_rate_per_second": {"r²SCAN": 5.5, "HSE06": 5.1, "DD-PBE0": 5.1, "HISS": 3.9, "HSE06, relaxed": 5.1}, "range_in_decades": 1.6, "H's_rate_over_D's": 1.3}, "400 °C": {"prefactor_THz": 45.0, "log10_of_the_rate_per_second": {"r²SCAN": 7.2, "HSE06": 6.9, "DD-PBE0": 7.0, "HISS": 6.0, "HSE06, relaxed": 6.9}, "range_in_decades": 1.2, "H's_rate_over_D's": 1.2}}}, {"hop": "from H on metal to a hydroxyl", "saddles_on_the_way": 1, "H_moves_Å": [5.66], "film's_change": {"furthest_move": "O by 1.19 Å", "move_over_0.5_Å": "1 O", "bonds_broken": "1 In–O", "bonds_made": "1 In–O"}, "saddle": {"its_unstable_mode_moves_most": "H", "hydrogen": [{"nearest_O_Å": 1.597, "its_metals": "In at 1.82 Å (5 O), In at 1.85 Å (5 O)", "Bader_charge_e": -0.22}], "atoms_within_3.5_Å_of_the_moving_H_xyz": "H 0.00 0.00 0.00; O 1.59 0.15 -0.06; In 0.05 -0.90 1.58; In -1.64 0.25 -0.82; O -0.39 -0.68 -2.33; Zn 1.54 -0.26 -1.95; O -0.66 2.46 -0.17; In 1.40 2.08 0.67; O 1.09 0.72 2.47; O -0.56 -2.86 0.94; O -2.40 -1.83 -0.60; In -0.50 -2.73 -1.36; O -2.88 0.61 1.08; O 1.67 -2.27 -1.58; O 1.90 -1.99 1.89", "imaginary_wavenumber_cm⁻¹": 748}, "end": {"hydrogen_is": "a hydroxyl", "hydrogen": [{"nearest_O_Å": 0.975, "next_O_Å": 2.06, "between_those_O_Å": 2.98, "nearest_O's_metals": "Zn at 2.05 Å (4 O), In at 2.16 Å (6 O), In at 2.48 Å (5 O)", "Bader_charge_e": 0.56}], "trapped_electrons": {"of_the_highest_filled_level": "In with 5 O has 20% (and gains 0.56 e), In with 5 O has 13% (and gains 0.40 e)", "closest_of_those_metals": "In–In at 2.78 Å, against 3.28 in the perfect film"}}, "end_over_the_start_eV": {"r²SCAN": -0.99, "HSE06": -1.04, "DD-PBE0": -1.03, "HISS": -0.88, "HSE06, relaxed": -1.04}, "barrier_eV": {"r²SCAN": 0.99, "HSE06": 1.06, "DD-PBE0": 1.06, "HISS": 1.22, "HSE06, relaxed": 1.01}, "barrier's_range_across_methods": {"eV": 0.22, "percent_of_their_mean": 21}, "zero-point_change_eV": -0.09, "rates": {"100 °C": {"prefactor_THz": 580.0, "log10_of_the_rate_per_second": {"HSE06": 0.5, "DD-PBE0": 0.4, "HISS": -1.7, "HSE06, relaxed": 1.1}, "range_in_decades": 2.8, "H's_rate_over_D's": 2.3}, "250 °C": {"prefactor_THz": 320.0, "log10_of_the_rate_per_second": {"HSE06": 4.3, "DD-PBE0": 4.2, "HISS": 2.8, "HSE06, relaxed": 4.7}, "range_in_decades": 2.0, "H's_rate_over_D's": 1.8}, "400 °C": {"prefactor_THz": 240.0, "log10_of_the_rate_per_second": {"HSE06": 6.5, "DD-PBE0": 6.4, "HISS": 5.3, "HSE06, relaxed": 6.8}, "range_in_decades": 1.5, "H's_rate_over_D's": 1.6}}, "notes": ["At the saddle, in r²SCAN, the highest filled level lies over the conduction edge or within 0.3 eV of it, so in a larger cell the band may take its electrons.", "At the end, in r²SCAN, the highest filled level lies over the conduction edge or within 0.3 eV of it, so in a larger cell the band may take its electrons."]}]}], "note_on_the_runs": "A run of rough relaxations has up to four, with the time of all and the steps of the longest.", "run_times": ["rough r²SCAN relaxations of a search, in our DFT code, 18 runs (151 atoms): 184 to 1,090 s each on 4 vCPUs (AMD EPYC, AMD EPYC 9755, Intel Xeon).", "rough r²SCAN bands, with their saddles and descents, in our DFT code, 56 runs (151 atoms): 208 to 6,889 s each on 4 vCPUs (AMD EPYC, AMD EPYC 9755, Intel Xeon).", "r²SCAN saddle search and single point, in our DFT code, 6 runs (151 atoms): 174 to 429 s each on 8 vCPUs (AMD EPYC, Intel Xeon).", "single points in HSE06, DD-PBE0, HISS, with the search for lower states, in our DFT code, 10 runs (151 atoms): 36 to 114 s each on one H100.", "HSE06 saddle search and single point, in our DFT code, 5 runs (151 atoms): 26 to 34 s each on one H100.", "r²SCAN relaxation and single point, in our DFT code, 5 runs (151 atoms): 147 to 357 s each on 8 vCPUs (AMD EPYC, Intel Xeon).", "HSE06 relaxation and single point, in our DFT code, 5 runs (151 atoms): 20 to 29 s each on one H100.", "the whole cell's rough r²SCAN force constants, by finite differences, in our DFT code, 8 runs (151 atoms): 139 to 186 s each on one H100.", "single points in r²SCAN, HSE06, DD-PBE0, HISS, with the search for lower states, in our DFT code, 2 runs (151 atoms): 38 to 55 s each on one H100."]}